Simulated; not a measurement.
{"formula": "Al4CO4", "space_group": "Cmc2_1", "property": "orbital make-up of the electronic states", "method": {"name": "r²SCAN, with Löwdin's projections of the states", "program": "our DFT code", "known_error": "In our tests on 61 crystals, our DFT code and VASP agreed within 0.05 eV on a centre and 1 point on a share nine times in ten, but another choice of orbitals often changes a share by 10 to 60% of itself, and typically moves a centre by 0.1 eV, or by 0.3 for an early metal's d and 0.7 for a metal's p."}, "notes": ["Our DFT code projects the states on free atoms' orbitals, made orthogonal by Löwdin's method, and our own script averages over energy, so counts and shares are approximate.", "A shell's centre is the mean energy of the middle 80% of its filled states, over all its element's atoms, and its marks are the means around their 10% and 90% points. Its count includes its share of the bonds, so a formally empty shell has one too.", "What a shell has below the lowest energy that is counted, as in the 2s bands of N, O and F, is left out, so its count can be short.", "Energies are from the valence-band top, and states are counted down to −12 eV. A shell may have gaps between its marks, so its centre is a mean and needn't be a level. Weight in a distant band can pull a mark far out, and the centre too.", "The shares of the highest filled and the lowest empty state are means over any states that are degenerate with them. Those within 0.3 eV can differ, since a flatter band nearby can outweigh that state.", "The remaining notes are on the crystal's structure and ground state.", "The gap in r²SCAN is typically 20 to 30% too narrow, by our tests."], "caution": "Some of these results are doubtful; see the notes after them.", "structure": {"cell": {"a": 5.737, "b": 8.538, "c": 9.095}, "sites": [["Al", "4a", 0, 0.0619, 0], ["Al", "4a", 0, 0.3986, 0.0804], ["Al", "8b", 0.2288, 0.3359, 0.7904], ["C", "4a", 0, 0.1952, 0.1747], ["O", "4a", 0, 0.1952, 0.8448], ["O", "4a", 0, 0.4419, 0.7008], ["O", "8b", 0.2449, 0.0652, 0.4661]], "relaxed_in": "r²SCAN", "starting_structure": "a measured one from the Crystallography Open Database"}, "values": {"filled_shells": {"Al 3p": {"electrons_per_atom": 0.9, "centre_eV": -4.06, "lower_mark_eV": -9.2, "upper_mark_eV": -0.3}, "C 2p": {"electrons_per_atom": 4.1, "centre_eV": -0.48, "lower_mark_eV": -2.8, "upper_mark_eV": -0.1}, "O 2p": {"electrons_per_atom": 5.2, "centre_eV": -3.49, "lower_mark_eV": -5.8, "upper_mark_eV": -1.4}}, "shares_within_0.3_eV_of_the_valence_band_top_percent": {"C 2p": 59, "O 2p": 22, "Al 3p": 12, "the rest": 7}, "shares_within_0.3_eV_of_the_conduction_band_bottom_percent": {"Al 3p": 12, "C 2p": 2, "O 2p": 1, "the rest": 85}, "shares_of_the_highest_filled_state_percent": {"C 2p": 59, "O 2p": 24, "Al 3p": 10, "the rest": 7}, "shares_of_the_lowest_empty_state_percent": {"Al 3p": 5, "the rest": 94}}, "ground_state": {"method": "r²SCAN", "program": "our DFT code", "energy_above_hull_meV_per_atom": 0, "magnetic_order": "none"}, "notes_on_the_results": {"notes": ["The rest of the states lies in shells that aren't named, such as most elements' outer s, or in no orbital, as between the atoms. At the conduction-band bottom it is so large that the named shells are a poor description."]}, "run_times": {"this_property": ["Our DFT code, r²SCAN single point with density of states (18 atoms, 108 k-points, 864-point k-mesh for the density of states): 46 s on 16 vCPUs (Intel Xeon)."]}}